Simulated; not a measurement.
{"material": "amorphous In₅₆Ga₂₉Hf₁₅ oxide", "family": "amorphous oxide semiconductors", "design": {"base": "In", "second": "Ga", "second_percent": 29, "third": "Hf", "third_percent": 15, "fourth": null, "fourth_percent": 0}, "nominal_atomic_percent": {"Ga": 11.26, "Hf": 5.83, "In": 21.75, "O": 61.17}, "method": "One cell of this glass, which learned potentials quenched from the melt and DFT then relaxed. One cell's values scatter about the glass's. Springs kept the hot anions from pairing. So fast a quench leaves more disorder than a real glass has, and the composition may really crystallise or unmix. VASP then calculated the cells in r²SCAN+rVV10 at one k-point, without spin. A cell counts as relaxed if no force is over 0.15 eV/Å. A learned potential proposes how the ions follow a strain or a field, and directions in which it slides are pinned. That can leave one cell's modulus a fifth too high. The moduli are Voigt's averages, an upper bound. Neighbours are counted within 1.32 times the cation's usual distance to its three nearest anions, and their means are over the cations. The mean bond length averages each kind of bond's median. The formation energy is from the elements' crystals and molecules, whose runs had their own cutoff and k-meshes, with no correction. The electrons' responses are plain r²SCAN's. ε∞ is from our DFT code, by perturbation theory on a 3×3×3 mesh, with the cells as VASP had relaxed them. The ions' part of κ is VASP's, with Born charges from a finite field at one k-point. The spectrum is VASP's, of independent electrons on a 3×3×3 mesh, with the empty bands raised by HSE06's shift. Tauc's line is fitted where α is 30,000 to 200,000 per cm, and no gap is given where it ends well below the cells' lowest transitions. The index is at 633 nm, from our DFT code's ε∞, with that spectrum's dispersion.", "check_against_measurements": {"summary": "Against measurements on dense films and bulk glasses of oxides and oxynitrides, this method's mean error, and its root-mean-square error in a change, were: density 1% low and 5% (45 cases); Young's modulus 18% low and 21% (29 cases); index 1% high and 3% (34 cases); dielectric constant κ 3% low and 37% (76 cases); Tauc gap 13% low and 23% (31 cases, and 1 with no value). Over amorphous materials of all sorts, they were 1% high and 2% for 50 bond lengths, and 1% high and 13% for 53 coordination numbers. No formation energy or thermal conductivity was compared. Those cases had ε∞ from VASP's finite field at one k-point, so the index and κ with our DFT code's ε∞ haven't been compared with measurements.", "properties": {"density": {"bar": "met", "least_change_taken_as_resolved": "12%"}, "Young's modulus": {"bar": "missed, with an error in a change of 21% (23% among films), against a bar of 11% and 64% for predicting no change", "least_change_taken_as_resolved": "26%"}, "refractive index": {"bar": "missed, with an error in a change of 4.1% among films, against a bar of 3.5% and 19% for predicting no change", "least_change_taken_as_resolved": "7%"}, "dielectric constant κ": {"bar": "missed, with an error in a change of 37% (45% among films), against a bar of 15% and 90% for predicting no change", "least_change_taken_as_resolved": "57%"}, "mean bond length": {"bar": "missed, with an error in a change of 2.7% among films, against a bar of 2% and 22% for predicting no change", "least_change_taken_as_resolved": "4%"}, "mean coordination number": {"bar": "missed, with an error in a change of 13% (15% among films), against a bar of 10% and 69% for predicting no change", "least_change_taken_as_resolved": "17%"}}}, "atoms_in_the_cell": {"Ga": 11, "Hf": 6, "In": 23, "O": 63}, "density_g_per_cm3": 6.806, "youngs_modulus_gpa": 106.791, "mean_coordination": 5.475, "mean_bond_length_angstrom": 2.095, "formation_energy_ev_per_atom": -2.153, "static_dielectric_constant": 17.262, "refractive_index": 2.085, "bulk_modulus_gpa": 105.52, "shear_modulus_gpa": 40.107, "electronic_dielectric_constant": 4.164, "hse06_gap_between_levels_at_gamma_ev": 2.773, "failures": [], "structure_from_the_learned_potential": {"cubic_cell_side_angstrom": 11.024, "positions_angstrom": {"Ga": [[5.067, 3.359, 9.153], [7.286, 1.067, 3.898], [6.887, 3.008, 0.774], [3.816, 6.53, 9.594], [2.496, 10.676, 6.193], [7.918, 8.286, 7.37], [10.868, 0.674, 7.501], [2.875, 0.88, 8.85], [2.258, 1.974, 1.041], [5.942, 6.746, 4.009], [5.33, 7.932, 1.046]], "Hf": [[10.964, 8.793, 5.492], [8.134, 8.596, 10.883], [2.738, 9.114, 10.811], [8.28, 8.536, 3.144], [8.584, 5.619, 1.37], [0.522, 5.839, 10.348]], "In": [[0.659, 8.612, 8.452], [0.381, 8.072, 1.906], [9.732, 3.147, 9.856], [8.814, 0.814, 1.622], [2.07, 4.131, 7.983], [2.94, 6.232, 2.233], [2.652, 6.942, 5.577], [5.378, 5.489, 6.748], [7.151, 5.827, 9.42], [5.385, 9.41, 5.445], [5.375, 1.645, 6.391], [5.244, 9.659, 8.899], [10.77, 1.323, 4.449], [7.827, 4.335, 4.1], [5.169, 0.42, 0.76], [0.284, 3.832, 1.979], [0.287, 0.224, 10.826], [9.769, 5.729, 7.227], [2.742, 10.128, 2.928], [8.133, 0.288, 9.312], [3.005, 3.218, 3.88], [8.204, 2.858, 6.868], [0.189, 4.902, 4.76]], "O": [[9.927, 1.671, 6.32], [4.971, 6.739, 2.45], [0.953, 10.695, 4.767], [7.204, 1.242, 7.773], [0.487, 3.986, 9.412], [2.36, 5.477, 9.7], [7.689, 6.416, 3.057], [5.419, 2.482, 10.747], [9.385, 7.755, 1.47], [1.024, 5.997, 1.381], [8.65, 4.265, 8.458], [3.629, 7.207, 0.35], [9.119, 1.851, 3.384], [1.899, 1.568, 10.348], [7.108, 2.553, 5.062], [6.188, 7.764, 10.322], [0.852, 3.009, 3.957], [3.594, 8.281, 9.031], [4.244, 9.508, 1.32], [1.836, 8.829, 6.584], [3.417, 0.995, 2.078], [3.328, 5.638, 7.105], [3.895, 10.82, 10.123], [9.331, 7.77, 6.321], [7.21, 6.517, 7.483], [3.552, 10.116, 4.796], [6.043, 0.257, 4.965], [2.51, 5.289, 4.088], [7.123, 4.778, 0.126], [5.1, 5.272, 9.191], [0.281, 1.744, 1.389], [8.161, 10.525, 3.22], [8.514, 9.133, 8.94], [0.497, 4.486, 6.737], [1.376, 9.959, 1.24], [4.091, 0.005, 7.432], [9.108, 4.514, 5.682], [9.392, 10.37, 0.242], [3.498, 2.67, 8.504], [0.581, 6.896, 5.359], [10.004, 5.054, 3.044], [10.257, 8.78, 3.644], [1.651, 0.908, 7.331], [8.726, 6.699, 10.479], [2.498, 3.645, 1.815], [10.516, 9.926, 7.187], [1.502, 10.196, 9.433], [10.099, 4.575, 0.39], [6.378, 9.261, 7.256], [6.98, 8.695, 1.57], [10.138, 1.106, 9.157], [5.995, 5.104, 4.81], [5.932, 3.506, 7.469], [6.636, 1.379, 1.987], [7.803, 3.832, 2.157], [4.66, 7.369, 5.407], [8.312, 2.015, 10.915], [2.139, 8.062, 3.094], [6.598, 10.446, 10.428], [10.884, 6.747, 8.61], [3.623, 2.27, 5.475], [6.891, 8.292, 4.552], [1.032, 7.906, 10.607]]}}, "structure_relaxed_by_dft": {"cubic_cell_side_angstrom": 11.021, "positions_angstrom": {"Ga": [[5.079, 3.356, 9.143], [7.263, 1.068, 3.897], [6.877, 3.011, 0.777], [3.802, 6.516, 9.59], [2.502, 10.679, 6.177], [7.942, 8.296, 7.351], [10.866, 0.682, 7.504], [2.898, 0.859, 8.839], [2.265, 1.98, 1.022], [5.94, 6.758, 4.026], [5.329, 7.926, 1.055]], "Hf": [[10.98, 8.801, 5.472], [8.145, 8.618, 10.887], [2.741, 9.105, 10.814], [8.276, 8.543, 3.159], [8.579, 5.63, 1.375], [0.511, 5.838, 10.346]], "In": [[0.646, 8.613, 8.439], [0.376, 8.074, 1.896], [9.72, 3.14, 9.856], [8.841, 0.842, 1.631], [2.057, 4.101, 7.984], [2.936, 6.222, 2.228], [2.654, 6.919, 5.598], [5.383, 5.492, 6.749], [7.155, 5.823, 9.413], [5.373, 9.408, 5.489], [5.347, 1.637, 6.399], [5.267, 9.604, 8.943], [10.768, 1.338, 4.462], [7.819, 4.336, 4.095], [5.174, 0.424, 0.765], [0.28, 3.839, 1.974], [0.292, 0.214, 10.816], [9.74, 5.721, 7.231], [2.742, 10.128, 2.926], [8.129, 0.292, 9.307], [3.005, 3.213, 3.876], [8.176, 2.855, 6.858], [0.179, 4.912, 4.757]], "O": [[9.908, 1.681, 6.327], [4.963, 6.741, 2.466], [0.964, 10.7, 4.76], [7.188, 1.236, 7.776], [0.471, 3.98, 9.403], [2.347, 5.458, 9.695], [7.687, 6.424, 3.068], [5.407, 2.468, 10.742], [9.377, 7.756, 1.478], [1.02, 5.983, 1.371], [8.626, 4.257, 8.465], [3.621, 7.205, 0.351], [9.117, 1.87, 3.404], [1.899, 1.567, 10.326], [7.079, 2.561, 5.05], [6.179, 7.782, 10.302], [0.854, 3.021, 3.954], [3.573, 8.271, 9.024], [4.249, 9.511, 1.321], [1.836, 8.822, 6.579], [3.418, 1.002, 2.078], [3.326, 5.597, 7.1], [3.905, 10.804, 10.13], [9.35, 7.767, 6.291], [7.236, 6.517, 7.471], [3.556, 10.08, 4.783], [6.053, 0.242, 4.996], [2.532, 5.281, 4.088], [7.093, 4.794, 0.142], [5.106, 5.274, 9.176], [0.263, 1.753, 1.374], [8.155, 10.535, 3.204], [8.543, 9.135, 8.94], [0.5, 4.516, 6.732], [1.386, 9.969, 1.23], [4.092, 11.002, 7.424], [9.097, 4.506, 5.678], [9.394, 10.362, 0.259], [3.516, 2.653, 8.481], [0.597, 6.908, 5.308], [9.994, 5.074, 3.035], [10.256, 8.806, 3.628], [1.654, 0.918, 7.332], [8.711, 6.703, 10.487], [2.506, 3.65, 1.808], [10.514, 9.93, 7.164], [1.513, 10.183, 9.426], [10.087, 4.581, 0.384], [6.385, 9.256, 7.282], [6.984, 8.684, 1.574], [10.136, 1.095, 9.167], [5.983, 5.096, 4.807], [5.939, 3.508, 7.452], [6.626, 1.397, 1.992], [7.825, 3.835, 2.148], [4.663, 7.362, 5.445], [8.302, 2.01, 10.912], [2.142, 8.062, 3.058], [6.624, 10.435, 10.451], [10.868, 6.743, 8.606], [3.594, 2.186, 5.437], [6.892, 8.31, 4.575], [1.016, 7.905, 10.604]]}}, "run_times": ["r²SCAN response to a field in our DFT code, 4 runs (98 to 103 atoms): 29 to 38 s each on one H100."]}